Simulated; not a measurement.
{"formula": "Ba3Zn2In2Sn4", "space_group": "P-3m1", "property": "band gap", "method": {"name": "HSE06, without phonons or spin–orbit coupling, but for the values that name the coupling", "program": "dft", "known_error": "In our tests HSE06 closed several narrow gaps, of up to 0.3 eV, and an optical one of 0.75 eV. A zero can also be false where the real crystal has a lower symmetry."}, "values": {"band_gap_eV": 0.0, "band_gap_with_spin_orbit_eV": 0.0}, "structure": {"cell": {"a": 4.772, "c": 18.139}, "sites": [["Ba", "1a", 0, 0, 0], ["Ba", "2c", 0, 0, 0.2708], ["Zn", "2d", "1/3", "2/3", 0.1368], ["In", "2d", "1/3", "2/3", 0.561], ["Sn", "2d", "1/3", "2/3", 0.3916], ["Sn", "2d", "1/3", "2/3", 0.8649]], "relaxed_in": "r²SCAN", "starting_structure": "a calculated one from the Alexandria database"}, "ground_state": {"method": "r²SCAN", "program": "dft", "energy_above_hull_meV_per_atom": 53, "band_gap_eV": 0.0, "band_gap_with_spin_orbit_eV": 0.0, "magnetic_order": "none"}, "notes_on_the_results": {"notes": ["The valence and conduction bands overlap, by at least 0.31 eV.", "When HSE06 is made self-consistent with spin–orbit coupling, any gap is still under 0.05 eV."]}, "run_times": {"this_property": ["HSE06 single point with band energies (11 atoms, 72 k-points, bands at 4 k-points): 48 s on 16 vCPUs (AMD EPYC).", "HSE06+SOC single point with band energies (11 atoms, 72 k-points, bands at 1 k-point): 2.8 min on 32 vCPUs (AMD EPYC).", "Together these used 1.7 vCPU-hours."]}}